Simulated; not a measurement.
{"formula": "Li4Ca2MgSi2N6", "space_group": "C2/m", "property": "point defect", "of": {"defect": "Na on Ca's site"}, "method": {"name": "r²SCAN supercell at one k-point, searched from several starting structures in PBEsol, corrected for its size, and set against HSE06's band edges", "program": "VASP 6.6.1, with our DFT code for the band edges and the permittivity, and pydefect 0.10.1 for the correction", "known_error": "Twenty-four acceptors' levels were 0.26 eV from measured ones on average, and mostly too deep, and localised holes were up to 0.8 eV too deep; formation energies were 0.5 eV off for Schottky and Frenkel pairs, nearly all in halides, and a like calculation of neutral oxygen vacancies was 0.8 eV off."}, "notes": ["Charges from +1 to −1 were calculated, in a supercell of 90 atoms whose images lie 9.8 Å apart. There, at one mean-value k-point, away from Γ, VASP relaxed nine defect structures with PBEsol, and then, with r²SCAN, the best at each charge that the defect held. A relaxation stops, often at its first step in the second functional, once it is predicted to gain under 4 meV more in the first or 8 meV in the second, and that gain is counted. One that runs out of steps may have up to 50 meV left. The size correction (after Kumagai and Oba) uses a static permittivity of 10 to 31 by axis.", "The remaining notes are on the crystal's structure and ground state.", "The gap in r²SCAN is typically 20 to 30% too narrow, by our tests."], "caution": "Some of these results are doubtful; see the notes after them.", "structure": {"cell": {"a": 5.876, "b": 9.774, "c": 5.597, "beta": 94.88}, "sites": [["Li", "8j", 0.1611, 0.1711, 0.6244], ["Ca", "4g", 0, 0.3221, 0], ["Mg", "2a", 0, 0, 0], ["Si", "4i", 0.3213, 0, 0.3674], ["N", "4i", 0.378, 0, 0.6873], ["N", "8j", 0.1776, 0.1442, 0.2521]], "relaxed_in": "r²SCAN", "starting_structure": "a calculated one from the Materials Project"}, "values": {"host_band_gap_eV": 4.59, "stable_charges": [0, -1], "further_charges_may_be_stable": true, "transition_levels": [{"charges": "0/-1", "above_valence_band_eV": 0.86, "below_conduction_band_eV": 3.73, "kind": "hole localised at the defect"}], "formation_energy_with_fermi_level_at_valence_band_top_eV": {"0": 1.61, "-1": 2.47}, "formation_energy_with_fermi_level_in_mid_gap_eV": 0.17, "growth_for_these_energies": {"favours_the_defect": "most", "chemical_potentials_from_elements_at_0_K_eV": {"Na": 0.0, "Ca": -1.49}, "in_equilibrium_with": ["N₂ gas at 1000 K and 1 bar", "elemental Na", "solid Li₂SiN₂ from our own calculations", "solid Li₅SiN₃ from our own calculations", "solid CaMg₃SiN₄ from the Materials Project"]}, "unpaired_electrons": {"0": 1, "-1": 0}, "capture_of_a_carrier": {"charge_before": 0, "captures": "electron", "zero_phonon_line_eV": 3.73, "relaxation_energy_eV": 0.84, "mean_phonon_energy_meV": 70, "huang_rhys_factor": 12.0, "classical_barrier_to_nonradiative_capture_eV": 2.47, "emission_peak_if_radiative_eV": 2.89, "emission_width_at_300_K_eV": 0.61}}, "ground_state": {"method": "r²SCAN", "program": "our DFT code", "energy_above_hull_meV_per_atom": 0, "magnetic_order": "none"}, "notes_on_the_results": {"notes": ["Aligned by the mean electrostatic potential, HSE06's valence-band top lies 0.61 eV below r²SCAN's, and its conduction-band bottom 0.18 eV above r²SCAN's, whose gap is 3.80 eV with the supercell's settings. Unless it is said below, a deep level stays put while those edges move, so its depth changes by that edge's shift.", "At the level (0/−1) the hole is localised on a pair of N that were 2.81 Å apart. Its energy is taken from the orbital that it empties, in the distorted cell with that orbital filled, since r²SCAN would spread it out, and moves with the valence-band top from r²SCAN to HSE06. It isn't known whether the defect can turn positive, since no starting structure put a second hole into the first one's distortion.", "At a charge of −1, it has 6 N at 2.48 to 2.55 Å, 4 Li at 2.65 to 2.72 Å and 2 Si at 2.92 Å, where Ca had 6 N at 2.42 to 2.53 Å, 4 Li at 2.77 to 2.80 Å and 2 Si at 2.95 Å. At a charge of 0 the defect has the localised hole. It is shared by two N, which close from 2.81 to 2.64 Å and hold 45% and 32% of its orbital.", "At a charge of 0 the defect can capture an electron from the conduction-band bottom, which frees 3.73 eV. The atoms then move, by 2.2 amu^½ Å in mass-weighted distance, and give 0.84 eV to phonons, so the emission peaks at 2.89 eV. Of that relaxation, 0.27 eV is the correction for the cell's size, mostly for the ions' polarisation beyond it. The motion and its forces are only those within the cell. By the forces that set off that motion, the phonons' mean energy is 70 meV, and so the Huang–Rhys factor is 12. That makes the band 0.57 eV wide at half its height in the cold, and 0.61 eV at 300 K. The two states' parabolas cross 2.5 eV up, which is the classical barrier to capture without light. Any error in HSE06's gap passes into these energies. Stiff modes rule the phonons' mean energy, so the Huang–Rhys factor is a lower bound. In our tests in GaN, this method's emission peaks were 0.15 to 0.9 eV too low.", "These further numbers aren't settled. A state at a charge of +1 isn't counted, since this method can't put a further, loosely held hole on the same footing as the trapped first one. If it is counted, then by r²SCAN's own states, at +1, 0 and −1, without the trapped one, (+1/−1) lies 0.19 eV above the valence-band top.", "By this method a hole also traps itself in the perfect crystal, by 0.39 eV, so no more than the rest of its depth binds it to the defect.", "N₂ is taken as no richer than at 1000 K and 1 bar, and all else is at 0 K. With the Fermi level less than 2.12 eV below the conduction-band bottom its energy is below zero, so it would form until it had pushed the Fermi level back.", "Only the nearest neighbours are listed, so longer bonds may be left out. HSE06 often makes so wide a gap too narrow, by a few tenths of an eV or, in the widest, by over 2 eV, so levels may lie further from one edge or both than is given, and one just inside the true gap may be missed. The edges' error also passes into the formation energies of charged states, and of those with a shallow or localised carrier."]}, "run_times": {"this_property": ["Our DFT code, r²SCAN single point (15 atoms, 60 k-points): 8 s on 4 vCPUs (AMD EPYC).", "Our DFT code, HSE06 single point with band energies (15 atoms, 36 k-points, bands at 5 k-points): 34 s on 16 vCPUs (AMD EPYC).", "Our DFT code, r²SCAN single point with band energies (15 atoms, 126 k-points, bands at 4 k-points): 12 s on 4 vCPUs (AMD EPYC).", "Our DFT code, r²SCAN DFPT Γ-point phonons, permittivity and Born charges with their ground state (15 atoms, 60 k-points, further k-points of its own for the field's response): 26 s on 16 vCPUs (AMD EPYC).", "Our DFT code, r²SCAN DFPT Γ-point phonons with their ground state (15 atoms, 240 k-points): 39 s on 16 vCPUs (AMD EPYC).", "pydefect, finite-size charge corrections, 13 runs: 2 to 5 s each on 4 vCPUs (Intel Xeon), summing to 31 s.", "Its runs, timed or not, include those on the perfect crystal, and any on an element, but not those behind its hull of competing phases."]}}